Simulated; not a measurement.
{"formula": "C18H24CuN6O10", "space_group": "P-1", "property": "electric field gradients and quadrupole couplings", "method": {"name": "r²SCAN+rVV10", "program": "dft", "known_error": "In our tests on 74 crystals, none a known magnet or with a U, 83 quadrupole couplings lay typically 10% from the measured ones, but small ones can be far off, and in four salts with nearly degenerate d orbitals Fe's Mössbauer splittings were mostly 1.6 to 3 times too large."}, "notes": ["The gradients are for atoms at rest. Vzz is the tensor's principal value of largest size. A coupling is the size of eQVzz/h, for the isotope's tabulated quadrupole moment Q (Stone, IAEA, INDC(NDS)-0833, 2021). A site's number counts its element's sites in the structure's order.", "The gradients are those of the magnetic state, whose order, uneven filling of the orbitals or slight distortion can give a site a gradient or an asymmetry that the structure's symmetry forbids. Where it makes a site's atoms differ, the largest is given. An NQR line leaves out the hyperfine field of that order, which would split it.", "Our tests had no ²H, and no ¹⁴N in a molecule. Where water or a CH₃, NH₃ or NH₄ group turns, a measured coupling is an average, and can be far smaller.", "The remaining notes are on the crystal's structure and ground state.", "r²SCAN binds monovalent Cu in oxides too weakly against divalent Cu and the metal, by about 0.1 eV for each Cu atom in our test against measurement. So it makes Cu₂O unstable against CuO and Cu, though the real one is stable.", "Without a U, the gap in r²SCAN+rVV10 of a compound with moments on an open d shell can be several times too narrow.", "r²SCAN+rVV10 can choose the wrong magnetic order, or give one to a crystal that really has none."], "caution": "Some of these results are doubtful; see the notes after them.", "values": {"sites": {"N1": {"Vzz_1e21_V_per_m2": 6.06, "asymmetry": 0.84, "isotope": "14N", "quadrupole_coupling_size_MHz": 3.0, "highest_NQR_line_MHz": 2.87}, "N2": {"Vzz_1e21_V_per_m2": -8.56, "asymmetry": 0.64, "isotope": "14N", "quadrupole_coupling_size_MHz": 4.23, "highest_NQR_line_MHz": 3.85}, "N3": {"Vzz_1e21_V_per_m2": -4.5, "asymmetry": 0.08, "isotope": "14N", "quadrupole_coupling_size_MHz": 2.22, "highest_NQR_line_MHz": 1.71}, "H1": {"Vzz_1e21_V_per_m2": 2.44, "asymmetry": 0.12, "isotope": "2H", "quadrupole_coupling_size_MHz": 0.168, "highest_NQR_line_MHz": 0.131}, "H2": {"Vzz_1e21_V_per_m2": 3.85, "asymmetry": 0.07, "isotope": "2H", "quadrupole_coupling_size_MHz": 0.266, "highest_NQR_line_MHz": 0.204}, "H3": {"Vzz_1e21_V_per_m2": 2.87, "asymmetry": 0.13, "isotope": "2H", "quadrupole_coupling_size_MHz": 0.198, "highest_NQR_line_MHz": 0.155}, "H4": {"Vzz_1e21_V_per_m2": 2.78, "asymmetry": 0.09, "isotope": "2H", "quadrupole_coupling_size_MHz": 0.192, "highest_NQR_line_MHz": 0.148}, "H5": {"Vzz_1e21_V_per_m2": 2.95, "asymmetry": 0.13, "isotope": "2H", "quadrupole_coupling_size_MHz": 0.204, "highest_NQR_line_MHz": 0.159}, "H6": {"Vzz_1e21_V_per_m2": 2.93, "asymmetry": 0.09, "isotope": "2H", "quadrupole_coupling_size_MHz": 0.202, "highest_NQR_line_MHz": 0.156}, "H7": {"Vzz_1e21_V_per_m2": 3.59, "asymmetry": 0.1, "isotope": "2H", "quadrupole_coupling_size_MHz": 0.248, "highest_NQR_line_MHz": 0.192}, "H8": {"Vzz_1e21_V_per_m2": 3.78, "asymmetry": 0.11, "isotope": "2H", "quadrupole_coupling_size_MHz": 0.261, "highest_NQR_line_MHz": 0.203}, "H9": {"Vzz_1e21_V_per_m2": 2.84, "asymmetry": 0.03, "isotope": "2H", "quadrupole_coupling_size_MHz": 0.196, "highest_NQR_line_MHz": 0.149}, "H10": {"Vzz_1e21_V_per_m2": 2.78, "asymmetry": 0.04, "isotope": "2H", "quadrupole_coupling_size_MHz": 0.192, "highest_NQR_line_MHz": 0.146}, "H11": {"Vzz_1e21_V_per_m2": 3.5, "asymmetry": 0.11, "isotope": "2H", "quadrupole_coupling_size_MHz": 0.242, "highest_NQR_line_MHz": 0.188}, "H12": {"Vzz_1e21_V_per_m2": 2.92, "asymmetry": 0.12, "isotope": "2H", "quadrupole_coupling_size_MHz": 0.202, "highest_NQR_line_MHz": 0.157}, "Cu": {"Vzz_1e21_V_per_m2": -16.8, "asymmetry": 0.21, "Vzz_axis": "at 89° to its shortest bond (to N)", "isotope": "63Cu", "quadrupole_coupling_size_MHz": 89.5, "highest_NQR_line_MHz": 45.1}, "C1": {"Vzz_1e21_V_per_m2": -3.06, "asymmetry": 0.13}, "C2": {"Vzz_1e21_V_per_m2": -2.71, "asymmetry": 0.04}, "C3": {"Vzz_1e21_V_per_m2": -3.37, "asymmetry": 0.39}, "C4": {"Vzz_1e21_V_per_m2": 2.54, "asymmetry": 0.36}, "C5": {"Vzz_1e21_V_per_m2": 2.34, "asymmetry": 0.36}, "C6": {"Vzz_1e21_V_per_m2": 3.54, "asymmetry": 0.1}, "C7": {"Vzz_1e21_V_per_m2": 3.55, "asymmetry": 0.13}, "C8": {"Vzz_1e21_V_per_m2": 2.4, "asymmetry": 0.41}, "C9": {"Vzz_1e21_V_per_m2": 3.77, "asymmetry": 0.35}, "O1": {"Vzz_1e21_V_per_m2": -12.4, "asymmetry": 0.79, "isotope": "17O", "quadrupole_coupling_size_MHz": 7.69, "highest_NQR_line_MHz": 2.11}, "O2": {"Vzz_1e21_V_per_m2": -13.2, "asymmetry": 0.93, "isotope": "17O", "quadrupole_coupling_size_MHz": 8.15, "highest_NQR_line_MHz": 2.18}, "O3": {"Vzz_1e21_V_per_m2": -11.8, "asymmetry": 0.87, "isotope": "17O", "quadrupole_coupling_size_MHz": 7.32, "highest_NQR_line_MHz": 1.98}, "O4": {"Vzz_1e21_V_per_m2": -13.4, "asymmetry": 0.37, "isotope": "17O", "quadrupole_coupling_size_MHz": 8.27, "highest_NQR_line_MHz": 2.42}, "O5": {"Vzz_1e21_V_per_m2": -12.7, "asymmetry": 0.71, "isotope": "17O", "quadrupole_coupling_size_MHz": 7.89, "highest_NQR_line_MHz": 2.19}}}, "structure": {"cell": {"a": 7.216, "b": 7.895, "c": 9.425, "alpha": 86.8, "beta": 71.44, "gamma": 79.31}, "sites": [["N", "2i", 0.0368, 0.1344, 0.815], ["N", "2i", 0.0402, 0.0498, 0.6907], ["N", "2i", 0.1443, 0.2949, 0.6227], ["H", "2i", 0.1068, 0.377, 0.8493], ["H", "2i", 0.1277, 0.1099, 0.1803], ["H", "2i", 0.1308, 0.115, 0.462], ["H", "2i", 0.2092, 0.5879, 0.7144], ["H", "2i", 0.2733, 0.1508, 0.0187], ["H", "2i", 0.2404, 0.3079, 0.3251], ["H", "2i", 0.2834, 0.616, 0.9223], ["H", "2i", 0.3448, 0.4167, 0.9388], ["H", "2i", 0.346, 0.8185, 0.5496], ["H", "2i", 0.3556, 0.5448, 0.1663], ["H", "2i", 0.3835, 0.8277, 0.9748], ["H", "2i", 0.4113, 0.8984, 0.8139], ["Cu", "1a", 0, 0, 0], ["C", "2i", 0.097, 0.2817, 0.7744], ["C", "2i", 0.1056, 0.1477, 0.5767], ["C", "2i", 0.2169, 0.4323, 0.5303], ["C", "2i", 0.2438, 0.5772, 0.5942], ["C", "2i", 0.2603, 0.4197, 0.3761], ["C", "2i", 0.3195, 0.7074, 0.5016], ["C", "2i", 0.3308, 0.5528, 0.2854], ["C", "2i", 0.3631, 0.6973, 0.3466], ["C", "2i", 0.4448, 0.8388, 0.247], ["O", "2i", 0.1328, 0.1563, 0.0817], ["O", "2i", 0.2332, 0.512, 0.9661], ["O", "2i", 0.3259, 0.8329, 0.8932], ["O", "2i", 0.4443, 0.9774, 0.3057], ["O", "2i", 0.4873, 0.1928, 0.8935]], "relaxed_in": "r²SCAN+rVV10", "starting_structure": "a measured one from the Crystallography Open Database"}, "ground_state": {"method": "r²SCAN+rVV10", "program": "dft", "energy_above_hull_meV_per_atom": 198, "magnetic_order": "ferromagnetic", "kind_of_order_is_decided_in_this_method": false}, "notes_on_the_results": {"notes": ["By Löwdin's projections, Cu's d orbitals hold 9.27 electrons, and dxy + dx²−y² − (dxz + dyz)/2 − dz² is −0.63, with z along the axis of Vzz. These counts move charge from anions to cations, so they compare only between sites with like neighbours, and to about 0.03 electron. A positive imbalance makes Vzz more positive, but uneven p orbitals, which aren't counted, often outweigh it.", "Where the asymmetry is near 1, Vzz's sign and axis say little.", "The remaining notes are on the crystal's structure and ground state.", "Its volume ends 8% smaller than in the measured structure from which it began. The calculation leaves out thermal and zero-point expansion.", "The magnetic order is undecided, since the lowest states are too close to rank with confidence. The spins lie 7.2 Å or more apart and hardly couple, so they would be paramagnetic at all but the lowest temperatures."]}, "run_times": {"this_property": ["r²SCAN+rVV10 single point with electric field gradients (59 atoms, 80 k-points, spin-polarised): 93 s on 16 vCPUs (AMD EPYC).", "r²SCAN+rVV10 single point (59 atoms, 80 k-points, spin-polarised): 2.5 min on 16 vCPUs (AMD EPYC).", "Together these used 65 vCPU-minutes."]}}